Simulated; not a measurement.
{"formula": "Pt6Cu5Si", "space_group": "Cmmm", "property": "optical response and colour of a metal", "method": {"name": "r²SCAN", "program": "dft", "known_error": "In our tests on 21 metals, its reflectance near 633 nm missed the measured one by 4 percentage points in the median, but by 19 to 28 in copper, TiN and AuAl₂, and in an earlier test by 38 in VN."}, "notes": ["The spectrum is that of independent particles, without local fields or spin–orbit coupling. The free electrons' damping isn't calculated, but taken as 0.1 eV. The transitions between bands are smeared by 0.1 eV, and their lifetimes, which would smooth peaks and dips, are left out.", "A reflectance is a flat surface's at normal incidence, and the colour is that of its mirror reflection in daylight. They and ε are means over polarisations. The film is free-standing and has that mean ε, and the sunlight is AM1.5G. The sphere is far smaller than the wavelength, and a value for a range is a mean over photon energy.", "r²SCAN puts the filled d bands of Cu too high, so any transitions from them begin too low, in a true metal by some tenths of an eV.", "The lowest plasmon is taken as the first energy at which ε₁ rises through zero with an ε₂ under 2, or under 5 if that zero is sharp."], "caution": "The crystal's structure or ground state is in some doubt; see the notes after the results.", "structure": {"cell": {"a": 3.976, "b": 11.93, "c": 6.788}, "sites": [["Pt", "4k", 0, 0, 0.2721], ["Pt", "8n", 0, 0.3369, 0.252], ["Cu", "2b", 0.5, 0, 0], ["Cu", "4i", 0, 0.1645, 0], ["Cu", "4j", 0, 0.1761, 0.5], ["Si", "2c", 0.5, 0, 0.5]], "relaxed_in": "r²SCAN", "starting_structure": "a calculated one from the Alexandria database"}, "values": {"unscreened_plasma_energy_of_free_electrons_eV": 5.85, "least_unscreened_plasma_energy_over_polarisations_eV": 5.21, "polarisation_of_plasmon_and_onset": "along c", "lowest_plasmon_eV": null, "interband_onset_eV": null, "reflectance_percent": {"450 nm": 57, "550 nm": 56, "633 nm": 59, "650 nm": 60}, "permittivity_at_633_nm": {"ε1": -4.6, "ε2": 20}, "interband_ε2": {"0.5 eV": 48, "0.75 eV": 35, "1 eV": 26, "1.25 eV": 22, "1.5 eV": 21, "2 eV": 19, "3 eV": 13, "5 eV": 6.0}, "plasmonic_quality_−ε1/ε2_at_633_nm": 0.23, "colour_CIELAB": {"L*": 80, "a*": 2, "b*": 0, "C*": 2}, "sunlight_absorbed_by_an_opaque_piece_percent": 35, "daylight_through_a_10_nm_film_percent": 24, "width_of_hyperbolic_range_eV": 0.0, "absorption_of_a_small_sphere_in_water_um2_per_um3": {"400 to 700 nm": 16, "700 to 1350 nm": 5.1}, "mean_interband_ε2_from_800_to_2500_nm": 29}, "ground_state": {"method": "r²SCAN", "program": "dft", "energy_above_hull_meV_per_atom": 11, "magnetic_order": "none"}, "notes_on_the_results": {"notes": ["The free electrons' plasma energy is 5.85 eV (5.7 along a, 5.2 along b and 6.6 along c). The plasmon is given for light polarised along c, where the crystal conducts best. That polarisation's ε₁ first rises through zero at 4.93 eV, but with an ε₂ of 5.2 that is too damped to count as a plasmon. That polarisation has no plasmon up to 24 eV.", "For light polarised along c, the ε₂ of the transitions between bands is already over 1 at 0.3 eV, the lowest energy that is looked at, so no onset is given.", "At 633 nm, depending on the polarisation, it reflects 57% along a, 58% along b and 63% along c, a contrast of 6 points.", "The absorption of a small sphere of it in water has no strong, clear peak between 0.5 and 5 eV, but rises to 67 μm² per μm³ by 5 eV. The sphere's plasmon needs ε₁ near −3.5 and a small ε₂.", "From 4.93 eV to 5.54 eV, ε₁ is negative for one polarisation and positive for another. But to count as hyperbolic it has to be larger in size than ε₂ in both, and no such range is 0.05 eV wide. Within that stretch it comes nearest at 5.08 eV, where ε is −0.17 + 6.3i along a, −0.46 + 6.4i along b and 0.38 + 5.1i along c.", "The remaining notes are on the crystal's structure and ground state.", "The crystal lies 11 meV per atom above another structure of this formula, one built by analogy with a form of Pt₆Cu₅Sn, in space group Immm."]}, "run_times": {"this_property": ["r²SCAN single point with independent-particle optics (12 atoms, 384 k-points, 187 bands, k·p interpolation between the k-points): 4.7 min on 4 vCPUs (Intel Xeon)."]}}